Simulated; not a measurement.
{"formula": "CsRb2IrH6", "space_group": "Fm-3m", "property": "effective masses", "method": {"name": "r²SCAN without spin–orbit coupling or phonons, as the bare bands' conductivity masses, averaged over each edge's carriers at 300 K", "program": "The DFT code and BoltzTraP2 26.3.1"}, "notes": ["The distance to the next band is the least at one k-point, among the states within 0.1 eV of the edge.", "Spin–orbit coupling on its heavy atoms can change the masses markedly.", "Values are capped at 50 mₑ. A heavier mass is only rough, and the interpolation's noise can make it far too light.", "The remaining notes are on the crystal's structure and ground state.", "The gap in r²SCAN is typically 20 to 30% too narrow, by our tests.", "With spin–orbit coupling a gap in r²SCAN is usually too narrow, so it needn't be nearer the real one than the gap without."], "caution": "Some of these results are doubtful; see the notes after them.", "values": {"electron_mass_mₑ": 0.86, "electron_density_of_states_mass_mₑ": 2.2, "effective_density_of_conduction_states_at_300_K_per_cm3": 8.3e+19, "conduction_bottom_at": "X", "distance_to_the_next_conduction_band_eV": 0.0, "hole_mass_mₑ": "over 50", "hole_density_of_states_mass_mₑ": "over 50", "valence_top_at": "W", "distance_to_the_next_valence_band_eV": 0.0}, "structure": {"cell": {"a": 8.871}, "sites": [["Cs", "4a", 0, 0, 0], ["Rb", "8c", 0.25, 0.25, 0.25], ["Ir", "4b", 0.5, 0.5, 0.5], ["H", "24e", 0.3117, 0, 0]], "relaxed_in": "r²SCAN", "starting_structure": "a calculated one from the Alexandria database"}, "ground_state": {"method": "r²SCAN", "program": "dft", "energy_above_hull_meV_per_atom": 16, "magnetic_order": "none"}, "notes_on_the_results": {"notes": ["The valence band comes within 0.02 eV of its top at X too.", "Holes, whose edge lies at W: 68 mₑ in all directions. Their band comes within 0.02 eV of that edge at X, where the gap counts as direct. Their density-of-states mass, with all bands and valleys, is 66 mₑ. At the edge's own wavevector, the next band lies 0.07 eV lower. Among the states within 0.1 eV of the edge, that vertical distance falls to zero.", "With spin–orbit coupling the valence top is at Γ, so the holes' masses may differ from these."], "on_the_method": {"known_error": "We have no test on bands as narrow as its holes', whose masses depend strongly on the functional, and whose real carriers often hop as small polarons."}}, "run_times": {"this_property": ["r²SCAN single point with band energies, 4 runs (10 atoms, 4×4×4 k-mesh): from 6 s (bands at 20 k-points) to 12 s (bands at 101 k-points) on 4 vCPUs (Intel Xeon), summing to 32 s.", "r²SCAN single point with band energies, 3 runs (10 atoms, 4×4×4 k-mesh): from 8 s (bands at 189 k-points) to 12 s (bands at 320 k-points) on 16 vCPUs (Intel Xeon), summing to 28 s.", "BoltzTraP2, band interpolation and Boltzmann transport (10 atoms, 6 bands, 326 irreducible k-points): 14 s on 4 vCPUs (AMD EPYC).", "Together these used 11 vCPU-minutes."]}}